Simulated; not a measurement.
{"formula": "Sc6PtZn5", "space_group": "Cmmm", "property": "optical response and colour of a metal", "method": {"name": "r²SCAN", "program": "dft", "known_error": "In our tests on 21 metals, its reflectance near 633 nm missed the measured one by 4 percentage points in the median, but by 19 to 28 in copper, TiN and AuAl₂, and in an earlier test by 38 in VN."}, "notes": ["The spectrum is that of independent particles, without local fields or spin–orbit coupling. The free electrons' damping isn't calculated, but taken as 0.1 eV. The transitions between bands are smeared by 0.1 eV, and their lifetimes, which would smooth peaks and dips, are left out.", "A reflectance is a flat surface's at normal incidence, and the colour is that of its mirror reflection in daylight. They and ε are means over polarisations. The film is free-standing and has that mean ε, and the sunlight is AM1.5G. The sphere is far smaller than the wavelength, and a value for a range is a mean over photon energy.", "The lowest plasmon is taken as the first energy at which ε₁ rises through zero with an ε₂ under 2, or under 5 if that zero is sharp. The strongest peak of energy loss can lie far higher. Over 8 eV ε₁ often grazes zero, so the plasmon can be many eV wide, and another zero could have counted. Its energy hasn't been tested against measurement."], "values": {"unscreened_plasma_energy_of_free_electrons_eV": 3.44, "least_unscreened_plasma_energy_over_polarisations_eV": 2.72, "polarisation_of_plasmon_and_onset": "along a", "lowest_plasmon_eV": 13.33, "interband_onset_eV": null, "reflectance_percent": {"450 nm": 43, "550 nm": 47, "633 nm": 49, "650 nm": 50}, "permittivity_at_633_nm": {"ε1": -0.19, "ε2": 15}, "interband_ε2": {"0.5 eV": 49, "0.75 eV": 22, "1 eV": 21, "1.25 eV": 18, "1.5 eV": 19, "2 eV": 15, "3 eV": 9.9, "5 eV": 8.0}, "plasmonic_quality_−ε1/ε2_at_633_nm": 0.01, "colour_CIELAB": {"L*": 74, "a*": 0, "b*": 5, "C*": 5}, "sunlight_absorbed_by_an_opaque_piece_percent": 47, "daylight_through_a_10_nm_film_percent": 32, "width_of_hyperbolic_range_eV": 0.0, "absorption_of_a_small_sphere_in_water_um2_per_um3": {"400 to 700 nm": 20, "700 to 1350 nm": 7.4}, "mean_interband_ε2_from_800_to_2500_nm": 23}, "structure": {"cell": {"a": 4.691, "b": 14.051, "c": 6.648}, "sites": [["Sc", "4k", 0, 0, 0.2455], ["Sc", "8n", 0, 0.3358, 0.2485], ["Pt", "2b", 0.5, 0, 0], ["Zn", "2c", 0.5, 0, 0.5], ["Zn", "4i", 0, 0.1717, 0], ["Zn", "4j", 0, 0.168, 0.5]], "relaxed_in": "r²SCAN", "starting_structure": "a calculated one from the Alexandria database"}, "ground_state": {"method": "r²SCAN", "program": "dft", "energy_above_hull_meV_per_atom": 0, "magnetic_order": "none"}, "notes_on_the_results": {"notes": ["The free electrons' plasma energy is 3.44 eV (4.0 along a, 3.4 along b and 2.7 along c). The plasmon is given for light polarised along a, where the crystal conducts best. That polarisation's ε₁ first rises through zero at 1.27 eV, but with an ε₂ of 14 that is too damped to count as a plasmon. The lowest zero that is sharp, or has little loss, is the plasmon at 13.33 eV.", "Up to 8 eV, the mean ε₂ of the transitions between bands has a local peak of 10 at 6.0 eV. For light polarised along a, the ε₂ of the transitions between bands is already over 1 at 0.3 eV, the lowest energy that is looked at, so no onset is given. A clear window, in which it stays under 1 just above the plasmon, is looked for only where the plasmon lies under 5 eV.", "At 633 nm, by axis, ε is 0.40 + 16i along a, −0.56 + 15i along b and −0.42 + 15i along c.", "The absorption of a small sphere of it in water has no strong, clear peak between 0.5 and 5 eV, but rises to 56 μm² per μm³ by 5 eV. The sphere's plasmon needs ε₁ near −3.5 and a small ε₂.", "From 4.91 eV to 5.78 eV, ε₁ is negative for one polarisation and positive for another, and that is the widest of several such stretches. But to count as hyperbolic it has to be larger in size than ε₂ in both, and no such range is 0.05 eV wide. Within that stretch it comes nearest at 4.97 eV, where ε is −0.07 + 7.8i along a, −0.34 + 8.3i along b and 0.35 + 8.2i along c."]}, "run_times": {"this_property": ["r²SCAN single point with independent-particle optics (12 atoms, 270 k-points, 135-point k-mesh for the optics, 173 bands, k·p interpolation between the k-points): 1.9 min on 4 vCPUs (AMD EPYC)."]}}